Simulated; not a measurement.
{"formula": "Mg2RhIn5", "space_group": "Cmcm", "property": "orbital make-up of the electronic states", "method": {"name": "r²SCAN, with Löwdin's projections of the states", "program": "our DFT code", "known_error": "In our tests on 61 crystals, our DFT code and VASP agreed within 0.05 eV on a centre and 1 point on a share nine times in ten, but another choice of orbitals often changes a share by 10 to 60% of itself, and typically moves a centre by 0.1 eV, or by 0.3 for an early metal's d and 0.7 for a metal's p."}, "notes": ["Our DFT code projects the states on free atoms' orbitals, made orthogonal by Löwdin's method, and our own script averages over energy, so counts and shares are approximate.", "A shell's centre is the mean energy of the middle 80% of its filled states, over all its element's atoms, and its marks are the means around their 10% and 90% points. Its count includes its share of the bonds, so a formally empty shell has one too.", "Energies are from the Fermi level, and states are counted down to −12 eV, or −17 for In 5s and In 5p. A shell may have gaps between its marks, so its centre is a mean and needn't be a level. Weight in a distant band can pull a mark far out, and the centre too.", "Densities of states are of both spins, and are converged to about 5%, except beside narrow peaks and in dips. Those at the Fermi level are averaged over about 0.1 eV, so beside a steep edge they take in its tail.", "The rest of the states lies in shells that aren't named, such as most elements' outer s, or in no orbital, as between the atoms. Most metals' empty p shells aren't projected on, so their neighbours' counts and shares take in part of that weight.", "These states are calculated without spin–orbit coupling, which would split In 5p."], "structure": {"cell": {"a": 4.144, "b": 9.602, "c": 17.698}, "sites": [["Mg", "8f", 0, 0.2487, 0.1658], ["Rh", "4c", 0, 0.8442, 0.25], ["In", "4c", 0, 0.5496, 0.25], ["In", "8f", 0, 0.0468, 0.6066], ["In", "8f", 0, 0.3505, 0.5328]], "relaxed_in": "r²SCAN", "starting_structure": "a calculated one from the Alexandria database"}, "values": {"filled_shells": {"Rh 4d": {"electrons_per_atom": 8.7, "centre_eV": -2.38, "lower_mark_eV": -3.7, "upper_mark_eV": -1.2}, "In 5s": {"electrons_per_atom": 1.3, "centre_eV": -5.28, "lower_mark_eV": -8.6, "upper_mark_eV": -1.4}, "In 5p": {"electrons_per_atom": 2.1, "centre_eV": -3.35, "lower_mark_eV": -7.5, "upper_mark_eV": -0.6}}, "states_at_the_fermi_level_per_eV_per_atom": 0.35, "mean_states_per_eV_per_atom_in_ranges_from_the_fermi_level": {"−1.5 to 0 eV": 0.43, "−0.3 to 0 eV": 0.35, "0 to 0.3 eV": 0.41, "0 to 1.5 eV": 0.38}, "shares_at_the_fermi_level_percent": {"In 5p": 59, "In 5s": 16, "Rh 4d": 14, "the rest": 12}, "states_at_the_fermi_level_per_eV_per_atom_of_its_element": {"Rh 4d": 0.38, "In 5s": 0.089, "In 5p": 0.33}}, "ground_state": {"method": "r²SCAN", "program": "our DFT code", "energy_above_hull_meV_per_atom": 47, "magnetic_order": "none"}, "notes_on_the_results": {"notes": ["Within 1.5 eV of the Fermi level the density of states, per eV and atom and averaged over about 0.1 eV, is highest (0.59) at the lower end of that range. Within 1.5 eV of the Fermi level it is lowest (0.32) at +0.55 eV."]}, "run_times": {"this_property": ["Our DFT code, r²SCAN single point with density of states (16 atoms, 243 k-points, 1,156-point k-mesh for the density of states): 68 s on 16 vCPUs (AMD EPYC)."]}}